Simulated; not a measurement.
{"formula": "C12H20F2GeN2O2", "space_group": "C2/c", "property": "Bader charges", "method": {"name": "r²SCAN+rVV10, with Bader's analysis of the density", "program": "our DFT code", "known_error": "In our tests on over 100 crystals, our DFT code's and VASP's mean charges of an element differed by 0.01 e in the median, and by about 0.3 e at most, in perchlorates, where our DFT code's match a calculation with all the electrons."}, "notes": ["Sites are numbered by element in the order of the structure's list, and are given only where an element's atoms differ by 0.05 e or more.", "A Bader charge is not an oxidation state: in a salt it's usually smaller, and in an alloy it also counts how the atoms share the space.", "Our own script averages the atoms' charges, and gives any maximum of the density on a bond between two like atoms of a non-metal or metalloid to those atoms.", "The remaining notes are on the crystal's structure and ground state.", "In a crystal of molecules, the gap in r²SCAN+rVV10 was typically 35 to 45% narrower than by G₀W₀ in our tests."], "structure": {"cell": {"a": 17.488, "b": 7.618, "c": 12.531, "beta": 130.08}, "sites": [["N", "8f", 0.1072, 0.2224, 0.488], ["H", "8f", 0.0092, 0.3773, 0.0608], ["H", "8f", 0.0569, 0.0926, 0.5794], ["H", "8f", 0.1025, 0.4943, 0.5099], ["H", "8f", 0.0987, 0.1794, 0.0009], ["H", "8f", 0.14, 0.1024, 0.8554], ["H", "8f", 0.1515, 0.2474, 0.6853], ["H", "8f", 0.2057, 0.0728, 0.2498], ["H", "8f", 0.2241, 0.2403, 0.0947], ["H", "8f", 0.222, 0.4503, 0.2784], ["H", "8f", 0.2543, 0.0065, 0.9978], ["Ge", "4e", 0, 0.4398, 0.25], ["C", "8f", 0.0535, 0.3875, 0.4401], ["C", "8f", 0.1272, 0.1478, 0.4122], ["C", "8f", 0.1277, 0.1423, 0.6105], ["C", "8f", 0.174, 0.1278, 0.0547], ["C", "8f", 0.1764, 0.0283, 0.9517], ["C", "8f", 0.2036, -0.0044, 0.6713], ["O", "8f", 0.1044, 0.2258, 0.3063], ["F", "8f", 0.0898, 0.3983, 0.7866]], "relaxed_in": "r²SCAN+rVV10", "starting_structure": "a measured one from the Crystallography Open Database"}, "values": {"mean_charges_e": {"N": -1.3, "H": 0.04, "Ge": 2.18, "C": 0.31, "O": -1.26, "F": -0.78}, "charges_of_unlike_sites_e": {"H1": 0.05, "H2": 0.02, "H3": 0.04, "H4": 0.0, "H5": 0.07, "H6": 0.07, "H7": 0.04, "H8": 0.02, "H9": 0.03, "H10": 0.07, "C1": 0.02, "C2": 1.44, "C3": 0.34, "C4": 0.04, "C5": 0.0, "C6": 0.01}, "mean_basin_volumes_Å3": {"N": 11.5, "H": 6.3, "Ge": 7.7, "C": 7.9, "O": 16.2, "F": 16.5}}, "ground_state": {"method": "r²SCAN+rVV10", "program": "our DFT code", "energy_above_hull_meV_per_atom": 137, "magnetic_order": "none"}, "notes_on_the_results": {"notes": ["The remaining notes are on the crystal's structure and ground state.", "Its volume ends 6% smaller than in the measured structure from which it began. The calculation leaves out thermal and zero-point expansion."]}, "run_times": {"this_property": ["Our DFT code, r²SCAN+rVV10 single point with Bader charges (78 atoms, 60 k-points): 48 s on 16 vCPUs (Intel Xeon)."]}}